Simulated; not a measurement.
{"formula": "BaSm2O4", "space_group": "Pnma", "property": "orbital make-up of the electronic states", "method": {"name": "r²SCAN, with Löwdin's projections of the states", "program": "our DFT code", "known_error": "In our tests on 61 crystals, our DFT code and VASP agreed within 0.05 eV on a centre and 1 point on a share nine times in ten, but another choice of orbitals often changes a share by 10 to 60% of itself, and typically moves a centre by 0.1 eV, or by 0.3 for an early metal's d and 0.7 for a metal's p."}, "notes": ["Our DFT code projects the states on free atoms' orbitals, made orthogonal by Löwdin's method, and our own script averages over energy, so counts and shares are approximate.", "A shell's centre is the mean energy of the middle 80% of its filled states, over all its element's atoms, and its marks are the means around their 10% and 90% points. Its count includes its share of the bonds, so a formally empty shell has one too.", "What a shell has below the lowest energy that is counted, as in the 2s bands of N, O and F, is left out, so its count can be short.", "Energies are from the valence-band top, and states are counted down to −12 eV, or −17 for Ba 5p. A shell may have gaps between its marks, so its centre is a mean and needn't be a level. Weight in a distant band can pull a mark far out, and the centre too.", "The shares of the highest filled and the lowest empty state are means over any states that are degenerate with them. Those within 0.3 eV can differ, since a flatter band nearby can outweigh that state.", "The rest of the states lies in shells that aren't named, such as most elements' outer s, or in no orbital, as between the atoms. Most metals' empty p shells aren't projected on, so their neighbours' counts and shares take in part of that weight.", "The empty d shell of Ba is projected on for the shares, and not for the counts.", "The d shells of Ba and Sm are wide enough to take in part of the neighbours' states, so their weight in the filled states can be too high.", "These states are calculated without spin–orbit coupling, which would split Ba 5p.", "The remaining notes are on the crystal's structure and ground state.", "Sm is calculated as trivalent, with its 4f electrons held in the core, so their moment and levels are left out. Its PAW file is pslibrary's, regenerated with an added f projector that was set by agreement with VASP.", "Sm's empty 4f level may really lie below the conduction band, and narrow the gap.", "The gap in r²SCAN is usually too narrow, unless a real 4f level lies inside it."], "caution": "The crystal's structure or ground state is in some doubt; see the notes after the results.", "structure": {"cell": {"a": 10.553, "b": 3.554, "c": 12.365}, "sites": [["Ba", "4c", 0.2483, 0.25, 0.1479], ["Sm", "4c", 0.0779, 0.25, 0.3888], ["Sm", "4c", 0.0765, 0.25, 0.8888], ["O", "4c", 0.0709, 0.25, 0.5759], ["O", "4c", 0.2888, 0.25, 0.8333], ["O", "4c", 0.3795, 0.25, 0.5184], ["O", "4c", 0.484, 0.25, 0.2827]], "relaxed_in": "r²SCAN", "starting_structure": "a calculated one from the Materials Project"}, "values": {"filled_shells": {"Ba 5p": {"electrons_per_atom": 5.9, "centre_eV": -10.75, "lower_mark_eV": -11.2, "upper_mark_eV": -9.8}, "Sm 5d": {"electrons_per_atom": 1.3, "centre_eV": -1.81, "lower_mark_eV": -2.7, "upper_mark_eV": -0.8}, "O 2p": {"electrons_per_atom": 5.0, "centre_eV": -1.21, "lower_mark_eV": -2.3, "upper_mark_eV": -0.3}}, "shares_within_0.3_eV_of_the_valence_band_top_percent": {"O 2p": 93, "Sm 5d": 2, "Ba 5d": 1, "the rest": 4}, "shares_within_0.3_eV_of_the_conduction_band_bottom_percent": {"Ba 5d": 50, "Sm 5d": 39, "O 2p": 8, "the rest": 4}, "shares_of_the_highest_filled_state_percent": {"O 2p": 96, "Sm 5d": 1, "the rest": 3}, "shares_of_the_lowest_empty_state_percent": {"Ba 5d": 51, "Sm 5d": 38, "O 2p": 7, "the rest": 4}}, "ground_state": {"method": "r²SCAN", "program": "our DFT code", "energy_above_hull_meV_per_atom": 0, "magnetic_order_without_4f_moments": "none"}, "notes_on_the_results": {"notes": ["The highest energy at which Ba 5p holds most of the states is −10.09 eV, and the next band begins 7.35 eV above that.", "The remaining notes are on the crystal's structure and ground state.", "Learned potentials relaxed some other structures of this formula and put them higher, and DFT didn't calculate them, so one may still be lower."]}, "run_times": {"this_property": ["Our DFT code, r²SCAN single point with density of states, 2 runs (28 atoms, 63 k-points, 480-point k-mesh for the density of states): 60 to 81 s each on 16 vCPUs (AMD EPYC).", "Of these, the runs added for the analysis of the shells (methods run: r²SCAN) used 16 vCPU-minutes.", "Of these, the runs added for the analysis of the band edges (methods run: r²SCAN) used 22 vCPU-minutes.", "A calculation may also rest on runs that weren't added for it."]}}